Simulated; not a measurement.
{"formula": "Ta2NbPt3", "space_group": "Pmma", "property": "orbital make-up of the electronic states", "method": {"name": "r²SCAN, with Löwdin's projections of the states", "program": "our DFT code", "known_error": "In our tests on 61 crystals, our DFT code and VASP agreed within 0.05 eV on a centre and 1 point on a share nine times in ten, but another choice of orbitals often changes a share by 10 to 60% of itself, and typically moves a centre by 0.1 eV, or by 0.3 for an early metal's d and 0.7 for a metal's p."}, "notes": ["Our DFT code projects the states on free atoms' orbitals, made orthogonal by Löwdin's method, and our own script averages over energy, so counts and shares are approximate.", "A shell's centre is the mean energy of the middle 80% of its filled states, over all its element's atoms, and its marks are the means around their 10% and 90% points. Its count includes its share of the bonds, so a formally empty shell has one too.", "Energies are from the Fermi level, and states are counted down to −12 eV, or −17 for Ta 5d and Nb 4d. A shell may have gaps between its marks, so its centre is a mean and needn't be a level. Weight in a distant band can pull a mark far out, and the centre too.", "Densities of states are of both spins, and are converged to about 5%, except beside narrow peaks and in dips. Those at the Fermi level are averaged over about 0.1 eV, so beside a steep edge they take in its tail.", "The rest of the states lies in shells that aren't named, such as most elements' outer s, or in no orbital, as between the atoms. Most metals' empty p shells aren't projected on, so their neighbours' counts and shares take in part of that weight.", "These states are calculated without spin–orbit coupling, which would split Pt 5d and Ta 5d."], "values": {"filled_shells": {"Ta 5d": {"electrons_per_atom": 4.0, "centre_eV": -2.77, "lower_mark_eV": -6.1, "upper_mark_eV": -0.6}, "Nb 4d": {"electrons_per_atom": 4.3, "centre_eV": -2.73, "lower_mark_eV": -6.1, "upper_mark_eV": -0.5}, "Pt 5d": {"electrons_per_atom": 8.8, "centre_eV": -4.36, "lower_mark_eV": -6.2, "upper_mark_eV": -2.2}}, "states_at_the_fermi_level_per_eV_per_atom": 0.47, "mean_states_per_eV_per_atom_in_ranges_from_the_fermi_level": {"−1.5 to 0 eV": 0.74, "−0.3 to 0 eV": 0.49, "0 to 0.3 eV": 0.52, "0 to 1.5 eV": 0.69}, "shares_at_the_fermi_level_percent": {"Ta 5d": 35, "Pt 5d": 29, "Nb 4d": 26, "the rest": 10}, "states_at_the_fermi_level_per_eV_per_atom_of_its_element": {"Ta 5d": 0.49, "Nb 4d": 0.75, "Pt 5d": 0.27}}, "structure": {"cell": {"a": 13.898, "b": 2.8, "c": 4.983}, "sites": [["Ta", "4i", 0.0831, 0, 0.1566], ["Nb", "2e", 0.25, 0, 0.4977], ["Pt", "2f", 0.25, 0.5, 0.9975], ["Pt", "4j", 0.083, 0.5, 0.6583]], "relaxed_in": "r²SCAN", "starting_structure": "a calculated one from the Open Quantum Materials Database"}, "ground_state": {"method": "r²SCAN", "program": "our DFT code", "energy_above_hull_meV_per_atom": 4, "magnetic_order": "none"}, "notes_on_the_results": {"notes": ["Within 1.5 eV of the Fermi level the density of states, per eV and atom and averaged over about 0.1 eV, is highest (0.96) at −1.40 eV. Within 1.5 eV of the Fermi level it is lowest (0.47) at the Fermi level."]}, "run_times": {"this_property": ["Our DFT code, r²SCAN single point with density of states (12 atoms, 273 k-points, 1,495-point k-mesh for the density of states): 34 s on 16 vCPUs (AMD EPYC)."]}}